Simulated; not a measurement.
{"formula": "Cd2Ge2AsP3", "space_group": "C2", "property": "elastic stiffness", "method": {"name": "r²SCAN, from the stresses under strains of about 1% with the atoms relaxed, at 0 K", "program": "dft", "known_error": "In our tests of r²SCAN on semiconductors and insulators without moments, the bulk modulus was typically 6% from the measured one (167 crystals), and the shear modulus 4%, mostly too high (57)."}, "notes": ["The constants are the independent ones, in Voigt's notation, with x along a and y in the plane of a and b.", "The first three moduli are a polycrystal's, as Hill's means of Reuss's and Voigt's bounds, and they give the sound speeds and the Debye temperature. The hydrostatic bulk modulus is a single crystal's, in the limit of zero pressure. The minimum conductivity is Cahill's estimate of what vibrations alone would carry in the same solid fully disordered, at high temperature, and isn't the crystal's.", "An elastically stable crystal can still have unstable vibrations."], "values": {"bulk_modulus_GPa": 70.5, "shear_modulus_GPa": 36.8, "young_modulus_GPa": 93.9, "poisson_ratio": 0.28, "elastically_stable": true, "elastic_constants_GPa": {"C11": 117, "C12": 54.4, "C13": 37.2, "C22": 106, "C23": 52.7, "C33": 123, "C44": 47.1, "C55": 31.4, "C66": 49.6, "C15": -15.5, "C25": 1.7, "C35": 9.5, "C46": 0.6}, "density_g_per_cm3": 4.83, "hydrostatic_bulk_modulus_GPa": 70.5, "bulk_modulus_bounds_GPa": [70.5, 70.5], "shear_modulus_bounds_GPa": [34.4, 39.1], "universal_anisotropy_index": 0.67, "bulk_over_shear_modulus": 1.92, "young_moduli_along_x_y_z_GPa": [78.4, 68.8, 91.7], "linear_compressibilities_along_x_y_z_per_TPa": [5.1, 4.53, 4.58], "longitudinal_sound_speed_km_per_s": 4.97, "transverse_sound_speed_km_per_s": 2.76, "mean_sound_speed_km_per_s": 3.07, "debye_temperature_K": 321, "minimum_lattice_thermal_conductivity_W_per_m_K": 0.72}, "structure": {"cell": {"a": 12.36, "b": 5.795, "c": 5.834, "beta": 117.7}, "sites": [["Cd", "4c", 0.1293, 0, 0.871], ["Ge", "4c", 0.1265, 0.4873, 0.3812], ["As", "2a", 0, 0.7148, 0], ["P", "2b", 0, 0.2734, 0.5], ["P", "4c", 0.2496, 0.2396, 0.2847]], "relaxed_in": "r²SCAN", "starting_structure": "a calculated one from the Open Quantum Materials Database"}, "ground_state": {"method": "r²SCAN", "program": "dft", "energy_above_hull_meV_per_atom": 3, "magnetic_order": "none"}, "notes_on_the_results": {"notes": ["The remaining notes are on the crystal's structure and ground state.", "At its size, the gap in r²SCAN is typically 20 to 40% too narrow, by our tests, and can be under half the real one."]}, "run_times": {"this_property": ["r²SCAN relaxation in a fixed cell for the elastic constants, 9 runs (8 atoms, 288 k-points): from 22 s (3 steps) to 74 s (4 steps) on 16 vCPUs, summing to 7.3 min."]}}